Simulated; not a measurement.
{"formula": "RuPdGa2", "space_group": "Fm-3m", "property": "orbital make-up of the electronic states", "method": {"name": "r²SCAN, with Löwdin's projections of the states", "program": "our DFT code", "known_error": "In our tests on 61 crystals, our DFT code and VASP agreed within 0.05 eV on a centre and 1 point on a share nine times in ten, but another choice of orbitals often changes a share by 10 to 60% of itself, and typically moves a centre by 0.1 eV, or by 0.3 for an early metal's d and 0.7 for a metal's p."}, "notes": ["Our DFT code projects the states on free atoms' orbitals, made orthogonal by Löwdin's method, and our own script averages over energy, so counts and shares are approximate.", "A shell's centre is the mean energy of the middle 80% of its filled states, over all its element's atoms, and its marks are the means around their 10% and 90% points. Its count includes its share of the bonds, so a formally empty shell has one too.", "Energies are from the Fermi level, and states are counted down to −12 eV, or −17 for Ga 4s and Ga 4p. A shell may have gaps between its marks, so its centre is a mean and needn't be a level. Weight in a distant band can pull a mark far out, and the centre too.", "Densities of states are of both spins, and are converged to about 5%, except beside narrow peaks and in dips. Those at the Fermi level are averaged over about 0.1 eV, so beside a steep edge they take in its tail.", "The rest of the states lies in shells that aren't named, such as most elements' outer s, or in no orbital, as between the atoms. Most metals' empty p shells aren't projected on, so their neighbours' counts and shares take in part of that weight."], "caution": "The crystal's structure or ground state is in some doubt; see the notes after the results.", "values": {"filled_shells": {"Ru 4d": {"electrons_per_atom": 7.6, "centre_eV": -2.52, "lower_mark_eV": -5.6, "upper_mark_eV": -1.0}, "Pd 4d": {"electrons_per_atom": 9.2, "centre_eV": -4.34, "lower_mark_eV": -6.3, "upper_mark_eV": -2.3}, "Ga 4s": {"electrons_per_atom": 1.0, "centre_eV": -8.09, "lower_mark_eV": -10.3, "upper_mark_eV": -3.8}, "Ga 4p": {"electrons_per_atom": 2.0, "centre_eV": -4.78, "lower_mark_eV": -8.9, "upper_mark_eV": -1.6}}, "states_at_the_fermi_level_per_eV_per_atom": 0.41, "mean_states_per_eV_per_atom_in_ranges_from_the_fermi_level": {"−1.5 to 0 eV": 0.35, "−0.3 to 0 eV": 0.33, "0 to 0.3 eV": 0.46, "0 to 1.5 eV": 0.47}, "shares_at_the_fermi_level_percent": {"Ru 4d": 49, "Ga 4p": 21, "Pd 4d": 18, "Ga 4s": 6, "the rest": 6}, "states_at_the_fermi_level_per_eV_per_atom_of_its_element": {"Ru 4d": 0.8, "Pd 4d": 0.29, "Ga 4s": 0.052, "Ga 4p": 0.17}}, "structure": {"cell": {"a": 6.055}, "sites": [["Ru", "4a", 0, 0, 0], ["Pd", "4b", 0.5, 0.5, 0.5], ["Ga", "8c", 0.25, 0.25, 0.25]], "relaxed_in": "r²SCAN", "starting_structure": "a calculated one from the Alexandria database"}, "ground_state": {"method": "r²SCAN", "program": "our DFT code", "energy_above_hull_meV_per_atom": 82, "magnetic_order": "none"}, "notes_on_the_results": {"notes": ["Within 1.5 eV of the Fermi level the density of states, per eV and atom and averaged over about 0.1 eV, is highest (0.73) at the lower end of that range. Within 1.5 eV of the Fermi level it is lowest (0.19) at −0.35 eV.", "The remaining notes are on the crystal's structure and ground state.", "Another structure of this formula, one from Alexandria in space group P4/mmm, lies 62 meV per atom below the crystal."]}, "run_times": {"this_property": ["Our DFT code, r²SCAN single point with density of states (4 atoms, 10×10×10 k-mesh, 19×19×19 k-mesh for the density of states): 23 s on 4 vCPUs (Intel Xeon)."]}}